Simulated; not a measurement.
{"formula": "Pd3Au2Sn", "space_group": "Cmmm", "property": "optical response and colour of a metal", "method": {"name": "r²SCAN", "program": "dft", "known_error": "In our tests on 21 metals, its reflectance near 633 nm missed the measured one by 4 percentage points in the median, but by 19 to 28 in copper, TiN and AuAl₂, and in an earlier test by 38 in VN."}, "notes": ["The spectrum is that of independent particles, without local fields or spin–orbit coupling. The free electrons' damping isn't calculated, but taken as 0.1 eV. The transitions between bands are smeared by 0.1 eV, and their lifetimes, which would smooth peaks and dips, are left out.", "A reflectance is a flat surface's at normal incidence, and the colour is that of its mirror reflection in daylight. They and ε are means over polarisations. The film is free-standing and has that mean ε, and the sunlight is AM1.5G. The sphere is far smaller than the wavelength, and a value for a range is a mean over photon energy.", "r²SCAN puts the filled d bands of Au too high, so any transitions from them begin too low, in a true metal by some tenths of an eV.", "The lowest plasmon is taken as the first energy at which ε₁ rises through zero with an ε₂ under 2, or under 5 if that zero is sharp."], "structure": {"cell": {"a": 4.72, "b": 14.2, "c": 5.972}, "sites": [["Pd", "4k", 0, 0, 0.2516], ["Pd", "8n", 0, 0.3272, 0.2609], ["Au", "2b", 0.5, 0, 0], ["Au", "2c", 0.5, 0, 0.5], ["Au", "4i", 0, 0.1643, 0], ["Sn", "4j", 0, 0.1592, 0.5]], "relaxed_in": "r²SCAN", "starting_structure": "a calculated one from the Alexandria database"}, "values": {"unscreened_plasma_energy_of_free_electrons_eV": 5.38, "least_unscreened_plasma_energy_over_polarisations_eV": 4.74, "polarisation_of_plasmon_and_onset": "along a", "lowest_plasmon_eV": null, "interband_onset_eV": null, "reflectance_percent": {"450 nm": 49, "550 nm": 55, "633 nm": 62, "650 nm": 62}, "permittivity_at_633_nm": {"ε1": -7.8, "ε2": 15}, "interband_ε2": {"0.5 eV": 69, "0.75 eV": 41, "1 eV": 26, "1.25 eV": 22, "1.5 eV": 19, "2 eV": 14, "3 eV": 9.5, "5 eV": 6.2}, "plasmonic_quality_−ε1/ε2_at_633_nm": 0.51, "colour_CIELAB": {"L*": 80, "a*": 2, "b*": 7, "C*": 7}, "sunlight_absorbed_by_an_opaque_piece_percent": 36, "daylight_through_a_10_nm_film_percent": 32, "width_of_hyperbolic_range_eV": 0.0, "absorption_of_a_small_sphere_in_water_um2_per_um3": {"400 to 700 nm": 22, "700 to 1350 nm": 5.3}, "mean_interband_ε2_from_800_to_2500_nm": 31}, "ground_state": {"method": "r²SCAN", "program": "dft", "energy_above_hull_meV_per_atom": 32, "magnetic_order": "none"}, "notes_on_the_results": {"notes": ["The free electrons' plasma energy is 5.38 eV (6.0 along a, 5.4 along b and 4.7 along c). The plasmon is given for light polarised along a, where the crystal conducts best. That polarisation's ε₁ first rises through zero at 4.60 eV, but with an ε₂ of 5.6 that is too damped to count as a plasmon. That polarisation has no plasmon up to 24 eV.", "For light polarised along a, the ε₂ of the transitions between bands is already over 1 at 0.3 eV, the lowest energy that is looked at, so no onset is given.", "At 633 nm, depending on the polarisation, it reflects 63% along a, 62% along b and 60% along c, a contrast of 3 points.", "The absorption of a small sphere of it in water has no strong, clear peak between 0.5 and 5 eV, but rises to 56 μm² per μm³ by 5 eV. The sphere's plasmon needs ε₁ near −3.5 and a small ε₂.", "From 3.67 eV to 4.59 eV, ε₁ is negative for one polarisation and positive for another, and that is the widest of several such stretches. But to count as hyperbolic it has to be larger in size than ε₂ in both, and no such range is 0.05 eV wide. Within that stretch it comes nearest at 3.99 eV, where ε is −0.80 + 6.5i along a, −0.72 + 6.7i along b and 0.89 + 7.4i along c."]}, "run_times": {"this_property": ["r²SCAN single point with independent-particle optics (12 atoms, 270 k-points, 135-point k-mesh for the optics, 198 bands, k·p interpolation between the k-points): 77 s on 4 vCPUs (AMD EPYC)."]}}